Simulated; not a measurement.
{"material": "WSeS on Mo₀.₅W₀.₅S₂", "family": "stacked monolayers of transition-metal dichalcogenides", "design": {"first": "Mo0.5W0.5S2", "second": "WSeS"}, "what": "The band offsets of one monolayer on another. The barrier for an electron is the second sheet's conduction edge less the first's, and for a hole the first's valence edge less the second's. Where a sheet's two faces are of different elements, the one named last faces the other sheet. A polar sheet's free structure may be given either way up. No sheet's stability was tested. Structures are Cartesian, in Å.", "method": "Each free sheet is relaxed in r²SCAN+rVV10 within its structure type, after a rough relaxation in PBEsol. Its band edges against the vacuum are HSE06's, with r²SCAN's shift by spin–orbit coupling. A slightly strained common cell, relaxed in r²SCAN+rVV10, adds the dipole that joining makes. It stands for a twisted or incommensurate stack, on which the spacing and binding depend. The sheets' mixing of states and screening of each other are left out, as are excitons, and an alloy is one ordered cell. All is in VASP, without spin polarisation.", "check_against_measurements": {"summary": "Five measured barriers for electrons, all between dichalcogenides of Mo, W or Pt, were missed by 0.07 eV on average, and the difference between two that share a sheet by 0.13 eV, against 0.29 for predicting no change. Three are differences of excitons' energies that neglect their binding, so are probably too small (Baranowski 2017, Catanzaro 2023, Zhao 2024), one is converted from a valence offset (Li 2021, with Goryca 2019's gaps), and the only one from tunnelling spectra was missed by 0.26 eV (Zhang 2025). No polar sheet, no sheet of Zr, Hf or Pd, and no gap or binding energy was checked.", "properties": {"barrier for electrons": {"bar": "missed, with only five measured junctions and four independent changes, where it asks for six of each (their error in a change was 0.13 eV, against 0.29 for predicting none)", "least_change_taken_as_resolved": "0.3 eV"}}, "failed": {"barrier for holes": "an error in a change of 1.12 eV, against a bar of 0.35 and 1.07 for predicting no change, mostly through three doubtful measurements among nine"}}, "caution": "Some of these results are doubtful; see the notes after them.", "first": {"name": "Mo0.5W0.5S2", "formula": "MoWS4", "structure_type": "trigonal prisms, with the metals ordered in a 2×2 cell", "edges_against_the_facing_vacuum_eV": {"r2SCAN": {"valence": -6.015, "conduction": -4.175}, "HSE06": {"valence": -6.237, "conduction": -4.026}, "HSE06_with_spin_orbit_shift": {"valence": -6.098, "conduction": -4.047}}, "edges_in_this_cell's_zone": ["K", "K"], "gap_eV": 2.051, "least_direct_gap_eV": 2.051, "vacuum_rise_from_far_to_facing_side_eV": 0.0, "before_relaxing": {"symbols": ["S", "Mo", "S", "S", "Mo", "S", "S", "W", "S", "S", "W", "S"], "cell": [[6.3142, 0.0, 0.0], [-3.1571, 5.468258, 0.0], [0.0, 0.0, 17.153204]], "positions": [[-0.0, 1.822753, 7.0], [0.0, 0.0, 8.576602], [-0.0, 1.822753, 10.153204], [-1.57855, 4.556881, 7.0], [-1.57855, 2.734129, 8.576602], [-1.57855, 4.556881, 10.153204], [3.1571, 1.822753, 7.0], [3.1571, 0.0, 8.576602], [3.1571, 1.822753, 10.153204], [1.57855, 4.556881, 7.0], [1.57855, 2.734129, 8.576602], [1.57855, 4.556881, 10.153204]]}, "relaxed": {"symbols": ["S", "Mo", "S", "S", "Mo", "S", "S", "W", "S", "S", "W", "S"], "cell": [[6.349885, 0.000298, 0.0], [-3.174685, 5.498715, 0.0], [0.0, 0.0, 17.119215]], "positions": [[0.002468, 1.83433, 7.0], [0.004849, 0.0028, 8.559608], [0.002468, 1.83433, 10.119215], [-1.584874, 4.583688, 7.0], [-1.582493, 2.752157, 8.559608], [-1.584874, 4.583688, 10.119215], [3.172849, 1.831845, 7.001734], [-0.004997, 5.49583, 8.559608], [3.172849, 1.831845, 10.117481], [1.585507, 4.581203, 7.001734], [1.582345, 2.746472, 8.559608], [1.585507, 4.581203, 10.117481]]}}, "second": {"name": "WSeS", "formula": "WSeS", "structure_type": "trigonal prisms, like MoS₂", "edges_against_the_facing_vacuum_eV": {"r2SCAN": {"valence": -5.966, "conduction": -4.127}, "HSE06": {"valence": -6.168, "conduction": -3.981}, "HSE06_with_spin_orbit_shift": {"valence": -5.938, "conduction": -4.034}}, "edges_in_this_cell's_zone": ["K", "K"], "gap_eV": 1.904, "least_direct_gap_eV": 1.904, "vacuum_rise_from_far_to_facing_side_eV": 0.709, "before_relaxing": {"symbols": ["S", "W", "Se"], "cell": [[3.1702, 0.0, 0.0], [-1.5851, 2.745474, 0.0], [0.0, 0.0, 17.387262]], "positions": [[0.0, 1.830316, 7.0], [0.0, 0.0, 8.583144], [0.0, 1.830316, 10.387262]]}, "relaxed": {"symbols": ["S", "W", "Se"], "cell": [[3.237731, 0.0, 0.0], [-1.618866, 2.803957, 0.0], [0.0, 0.0, 17.230382]], "positions": [[-0.0, 1.869305, 7.0], [-0.0, 0.0, 8.529773], [-0.0, 1.869305, 10.230382]]}}, "alignment": "type I, with both carriers lowest in WSeS", "barriers_from_first_into_second_eV": {"electron": -0.003, "hole": -0.145}, "stack": {"principal_strains": [[0.0312, 0.0312], [-0.0285, -0.0285]], "spacing_A": 3.408, "rigid_binding_meV_per_A2": 17.74, "rise_of_second_sheet_by_the_dipole_eV": -0.015, "before_relaxing": {"symbols": ["S", "Mo", "S", "S", "Mo", "S", "S", "W", "S", "S", "W", "S", "S", "Mo", "S", "S", "Mo", "S", "S", "W", "S", "S", "W", "S", "S", "Mo", "S", "S", "Mo", "S", "S", "W", "S", "S", "W", "S", "S", "W", "Se", "S", "W", "Se", "S", "W", "Se", "S", "W", "Se", "S", "W", "Se", "S", "W", "Se", "S", "W", "Se", "S", "W", "Se", "S", "W", "Se", "S", "W", "Se", "S", "W", "Se", "S", "W", "Se", "S", "W", "Se"], "cell": [[11.340805, 0.0, 0.0], [5.669969, 9.821676, 0.0], [0.0, 0.0, 23.751597]], "positions": [[7.561521, 9.81922, 7.0], [5.672856, 9.816676, 8.559608], [7.561521, 9.81922, 10.119215], [4.726682, 1.634489, 7.0], [2.838016, 1.631946, 8.559608], [4.726682, 1.634489, 10.119215], [7.55895, 6.550031, 7.001734], [5.667274, 0.005418, 8.559608], [7.55895, 6.550031, 10.117481], [10.394079, 8.186977, 7.001734], [8.502113, 8.190149, 8.559608], [10.394079, 8.186977, 10.117481], [7.56181, 3.271436, 7.0], [5.673145, 3.268892, 8.559608], [7.56181, 3.271436, 10.119215], [10.39694, 4.908381, 7.0], [8.508274, 4.905838, 8.559608], [10.39694, 4.908381, 10.119215], [7.559239, 0.002247, 7.001734], [11.337532, 3.27931, 8.559608], [7.559239, 0.002247, 10.117481], [10.394368, 1.639193, 7.001734], [8.502402, 1.642365, 8.559608], [10.394368, 1.639193, 10.117481], [13.232068, 6.545328, 7.0], [11.343403, 6.542784, 8.559608], [13.232068, 6.545328, 10.119215], [4.726393, 8.182273, 7.0], [14.178532, 8.17973, 8.559608], [4.726393, 8.182273, 10.119215], [13.229497, 3.276139, 7.001734], [5.666985, 6.553202, 8.559608], [13.229497, 3.276139, 10.117481], [4.723821, 4.913085, 7.001734], [14.17266, 4.916257, 8.559608], [4.723821, 4.913085, 10.117481], [12.959014, 7.976973, 13.521215], [14.267513, 9.236163, 15.050988], [12.959014, 7.976973, 16.751597], [12.086778, 4.954919, 13.521215], [13.395277, 6.214108, 15.050988], [12.086778, 4.954919, 16.751597], [11.214542, 1.932865, 13.521215], [12.523041, 3.192054, 15.050988], [11.214542, 1.932865, 16.751597], [9.905754, 7.22146, 13.521215], [11.214253, 8.480649, 15.050988], [9.905754, 7.22146, 16.751597], [9.033518, 4.199406, 13.521215], [10.342017, 5.458595, 15.050988], [9.033518, 4.199406, 16.751597], [8.161282, 1.177351, 13.521215], [9.469781, 2.436541, 15.050988], [8.161282, 1.177351, 16.751597], [6.852494, 6.465946, 13.521215], [8.160993, 7.725135, 15.050988], [6.852494, 6.465946, 16.751597], [5.980257, 3.443892, 13.521215], [7.288757, 4.703081, 15.050988], [5.980257, 3.443892, 16.751597], [5.108021, 0.421838, 13.521215], [6.416521, 1.681027, 15.050988], [5.108021, 0.421838, 16.751597], [3.799233, 5.710433, 13.521215], [5.107733, 6.969622, 15.050988], [3.799233, 5.710433, 16.751597], [2.926997, 2.688378, 13.521215], [4.235496, 3.947568, 15.050988], [2.926997, 2.688378, 16.751597], [7.72473, 9.488, 13.521215], [3.36326, 0.925514, 15.050988], [7.72473, 9.488, 16.751597], [16.012274, 8.732487, 13.521215], [0.31, 0.17, 15.050988], [16.012274, 8.732487, 16.751597]]}, "relaxed": {"symbols": ["S", "Mo", "S", "S", "Mo", "S", "S", "W", "S", "S", "W", "S", "S", "Mo", "S", "S", "Mo", "S", "S", "W", "S", "S", "W", "S", "S", "Mo", "S", "S", "Mo", "S", "S", "W", "S", "S", "W", "S", "S", "W", "Se", "S", "W", "Se", "S", "W", "Se", "S", "W", "Se", "S", "W", "Se", "S", "W", "Se", "S", "W", "Se", "S", "W", "Se", "S", "W", "Se", "S", "W", "Se", "S", "W", "Se", "S", "W", "Se", "S", "W", "Se"], "cell": [[11.340805, 0.0, 0.0], [5.669969, 9.821676, 0.0], [0.0, 0.0, 23.767168]], "positions": [[7.563498, 9.815652, 7.0], [5.673048, 9.81468, 8.529137], [7.562135, 9.818949, 10.054167], [4.728627, 1.631028, 7.000946], [2.838882, 1.631543, 8.529911], [4.728113, 1.634202, 10.062228], [7.557195, 6.553552, 7.003153], [5.666208, 0.007942, 8.530192], [7.561419, 6.553449, 10.054145], [10.392117, 8.190423, 7.003717], [8.502009, 8.192435, 8.529342], [10.394067, 8.19434, 10.058016], [7.564017, 3.26785, 7.001086], [5.674644, 3.267128, 8.530262], [7.564044, 3.267166, 10.063477], [10.399238, 4.904798, 7.001287], [8.510241, 4.90351, 8.530518], [10.398804, 4.906022, 10.063665], [7.55711, 0.00548, 7.003795], [11.335815, 3.281262, 8.530911], [7.556074, 0.004254, 10.059467], [10.392334, 1.642652, 7.003434], [8.5004, 1.643601, 8.529909], [10.387422, 1.641614, 10.055899], [13.234072, 6.541584, 7.001352], [11.344807, 6.541034, 8.531775], [13.234935, 6.539866, 10.063856], [4.728487, 8.178476, 7.000224], [14.1789, 8.176945, 8.530562], [4.729015, 8.174364, 10.055903], [13.227316, 3.279881, 7.003901], [5.666915, 6.553552, 8.529398], [13.224384, 3.281063, 10.059081], [4.721724, 4.916664, 7.003744], [14.171794, 4.917809, 8.531337], [4.724532, 4.9133, 10.058892], [12.958915, 7.976771, 13.46442], [14.266514, 9.237058, 15.030557], [12.95863, 7.97715, 16.765495], [12.087183, 4.956234, 13.46343], [13.395291, 6.214861, 15.029459], [12.087097, 4.955068, 16.765438], [11.218983, 1.934236, 13.468971], [12.524989, 3.193166, 15.030085], [11.214599, 1.933534, 16.766224], [9.904353, 7.218149, 13.466902], [11.214009, 8.479992, 15.029155], [9.905515, 7.221066, 16.76583], [9.033134, 4.199026, 13.464375], [10.342012, 5.457632, 15.029731], [9.033417, 4.199162, 16.765478], [8.162368, 1.179967, 13.464554], [9.470386, 2.436967, 15.029502], [8.161019, 1.177474, 16.765387], [6.847961, 6.465651, 13.471122], [8.161076, 7.723165, 15.031843], [6.852378, 6.465527, 16.766167], [5.979496, 3.44445, 13.463376], [7.288432, 4.702028, 15.02911], [5.980254, 3.443886, 16.764907], [5.108409, 0.418926, 13.464515], [6.416407, 1.681357, 15.02775], [5.108486, 0.421622, 16.765431], [3.796813, 5.712606, 13.465728], [5.106015, 6.970818, 15.031831], [3.799483, 5.710587, 16.765764], [2.929367, 2.687046, 13.465846], [4.23592, 3.948203, 15.029101], [2.927395, 2.688768, 16.765644], [7.724934, 9.484884, 13.474178], [3.364648, 0.924853, 15.030767], [7.724757, 9.487762, 16.76655], [16.011673, 8.736606, 13.472113], [0.30971, 0.170899, 15.032529], [16.011987, 8.732888, 16.767168]]}}, "notes_on_the_results": {"warnings": ["One barrier is too near zero for this method to settle the type of alignment."]}, "run_times": ["r²SCAN+rVV10 relaxation of a free sheet in VASP, on 5×5 k-points (12 atoms): 887 s on 16 vCPUs (AMD EPYC).", "r²SCAN and HSE06 bands of a free sheet in VASP, on 6×6 k-points (12 atoms): 373 s on 60 vCPUs (Intel Xeon).", "r²SCAN bands of a free sheet with spin–orbit coupling in VASP, on 6×6 k-points (12 atoms): 262 s on 60 vCPUs (Intel Xeon).", "r²SCAN+rVV10 relaxation of a free sheet in VASP, on 10×10 k-points (3 atoms): 328 s on 16 vCPUs (Intel Xeon).", "r²SCAN and HSE06 bands of a free sheet in VASP, on 18×18 k-points (3 atoms): 591 s on 16 vCPUs (AMD EPYC).", "r²SCAN bands of a free sheet with spin–orbit coupling in VASP, on 36×36 k-points (3 atoms): 524 s on 16 vCPUs (AMD EPYC).", "r²SCAN+rVV10 search for the stack's spacing in VASP, on 2×2 k-points (75 atoms): 443 s on 60 vCPUs (Intel Xeon).", "r²SCAN+rVV10 relaxation of the stack in VASP, on 2×2 k-points (75 atoms): 646 s on 60 vCPUs (Intel Xeon).", "r²SCAN+rVV10 energy and dipole of the stack in VASP, on 2×2 k-points (75 atoms): 514 s on 60 vCPUs (Intel Xeon).", "r²SCAN+rVV10 energy and dipole of the stack's lower sheet in VASP, on 2×2 k-points (36 atoms): 191 s on 60 vCPUs (Intel Xeon).", "r²SCAN+rVV10 energy and dipole of the stack's upper sheet in VASP, on 2×2 k-points (39 atoms): 265 s on 60 vCPUs (Intel Xeon)."]}